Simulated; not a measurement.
{"formula": "AgTaWO6", "space_group": "R3", "property": "Raman spectrum", "method": {"name": "harmonic modes at Γ, from force constants, Born charges and Raman tensors by perturbation theory in r²SCAN, with Placzek's formula for a powder's areas at 532 nm and 300 K, off resonance", "program": "The DFT code, with our own scripts for the modes, their symmetries and their areas", "known_error": "In our tests on 40 insulators, half of 110 measured Raman lines were met within 1.4%, and nine in ten within 7%; the line of largest area was the one that is measured strongest in 8 of 10 crystals (whose spectra we took from memory), and no efficiency was set against a measured one."}, "notes": ["Strongest means of largest area. Widths aren't calculated, and a narrow line may stand taller.", "Only a few kinds of bond are examined in naming a mode's motion, so it may also stretch others.", "Polar modes are given at their transverse frequencies, with only the Raman area that is scattered within about 15 cm⁻¹ of those. Their longitudinal and oblique waves scatter at other frequencies, and are left out of the lines, the total and the shares.", "Stability away from Γ wasn't calculated.", "The values leave out spin–orbit coupling.", "The remaining notes are on the crystal's structure and ground state.", "r²SCAN puts Cu's and Ag's filled d levels too high, so such a compound's gap is typically 0.8 to 1.5 eV too narrow, and can close.", "With spin–orbit coupling a gap in r²SCAN is usually too narrow, so it needn't be nearer the real one than the gap without."], "caution": "Some of these results are doubtful; see the notes after them.", "values": {"lines_allowed_by_symmetry": 16, "strongest_line_cm-1": 209, "strongest_line_percent_of_area": 23, "strongest_line_efficiency_1e-9_per_cm_per_sr": 4500, "total_efficiency_1e-9_per_cm_per_sr": 19000, "lines": [{"frequency_cm-1": 63, "symmetry": "E", "area_percent_of_strongest": 74, "kinetic_energy_and_motion": "O 87%"}, {"frequency_cm-1": 83, "symmetry": "A", "area_percent_of_strongest": 8, "kinetic_energy_and_motion": "Ag 80%"}, {"frequency_cm-1": 104, "symmetry": "E", "area_percent_of_strongest": 10, "kinetic_energy_and_motion": "Ag 74%"}, {"frequency_cm-1": 158, "symmetry": "A", "area_percent_of_strongest": 8, "kinetic_energy_and_motion": "O 99%"}, {"frequency_cm-1": 193, "symmetry": "E", "area_percent_of_strongest": 96, "kinetic_energy_and_motion": "O 66%, Ta 19%"}, {"frequency_cm-1": 209, "symmetry": "A", "area_percent_of_strongest": 100, "kinetic_energy_and_motion": "O 67%, Ta 32%"}, {"frequency_cm-1": 240, "symmetry": "E", "area_percent_of_strongest": 10, "kinetic_energy_and_motion": "O 62%, W 22%, Ta 16%"}, {"frequency_cm-1": 246, "symmetry": "A", "area_percent_of_strongest": 22, "kinetic_energy_and_motion": "O 72%, W 23%"}, {"frequency_cm-1": 274, "symmetry": "E", "area_percent_of_strongest": 22, "kinetic_energy_and_motion": "O 70%, W 17%"}, {"frequency_cm-1": 289, "symmetry": "A", "area_percent_of_strongest": 2, "kinetic_energy_and_motion": "O 44%, W 34%, Ta 22%"}, {"frequency_cm-1": 423, "symmetry": "A", "area_percent_of_strongest": "<1", "kinetic_energy_and_motion": "O 100%"}, {"frequency_cm-1": 433, "symmetry": "E", "area_percent_of_strongest": 1, "kinetic_energy_and_motion": "O 100%"}, {"frequency_cm-1": 574, "symmetry": "E", "area_percent_of_strongest": 25, "kinetic_energy_and_motion": "O 99%; stretches Ta–O and W–O"}, {"frequency_cm-1": 630, "symmetry": "A", "area_percent_of_strongest": 37, "kinetic_energy_and_motion": "O 99%; stretches W–O and Ta–O"}, {"frequency_cm-1": 681, "symmetry": "E", "area_percent_of_strongest": 11, "kinetic_energy_and_motion": "O 94%; stretches W–O and Ta–O"}, {"frequency_cm-1": 998, "symmetry": "A", "area_percent_of_strongest": 6, "kinetic_energy_and_motion": "O 100%; stretches W–O and Ta–O"}], "optical_modes_by_where_symmetry_allows_them": {"Raman and infrared": "8A + 8E"}, "mean_electronic_permittivity": 5.71}, "structure": {"cell": {"a": 5.444, "c": 13.562}, "sites": [["Ag", "3a", 0, 0, 0], ["Ta", "3a", 0, 0, 0.2574], ["W", "3a", 0, 0, 0.7561], ["O", "9b", 0.0035, 0.462, 0.4923], ["O", "9b", 0.1174, 0.777, 0.329]], "relaxed_in": "r²SCAN", "starting_structure": "a calculated one, made by putting other elements into a structure from the Materials Project or the Crystallography Open Database and relaxing it with the learned potential PET-OMat"}, "ground_state": {"method": "r²SCAN", "program": "dft", "energy_above_hull_meV_per_atom": 26, "magnetic_order": "none"}, "notes_on_the_results": {"notes": ["The line at 193 cm⁻¹ is 96% as strong as the strongest, so a small error could make them change places.", "In the vibration at 209 cm⁻¹, with the largest move of an atom taken as 0.1 Å, the first-order changes of length include −0.03 to +0.04 Å for W–O (1.83 to 2.02 Å long), −0.05 to +0.07 Å for Ta–O (1.90 to 2.09 Å long, and changing most at 2.09) and −0.09 to +0.09 Å for Ag–O (2.44 to 2.84 Å long, and changing most at 2.69).", "For the three strongest lines, the sites with at least 15% of the kinetic energy are: O1 (37%), Ta (32%) and O2 (30%) in the A line at 209 cm⁻¹; O2 (40%), O1 (26%) and Ta (19%) in the E line at 193 cm⁻¹; O1 (54%) and O2 (33%) in the E line at 63 cm⁻¹. An element's sites are numbered in the structure's order.", "With a least direct gap of only 2.17 eV in r²SCAN, the Raman strengths are rough, and in our test a gap of 1.2 eV gave ZnO the wrong strongest line. They grow fast as a gap narrows, so any error in the gap shows in them, and a laser of 2.33 eV that is near the real gap, or above it, gives other strengths, by resonance."]}, "run_times": {"this_property": ["r²SCAN DFPT Γ-point phonons, permittivity and Born charges with their ground state (9 atoms, 5×5×5 k-mesh, further k-points of its own for the field's response): 28 s on 16 vCPUs (AMD EPYC).", "r²SCAN DFPT Γ-point phonons with their ground state (9 atoms, 8×8×8 k-mesh): 46 s on 16 vCPUs (AMD EPYC).", "r²SCAN DFPT Raman tensors and χ⁽²⁾ with their ground state (9 atoms, 5×5×5 k-mesh, 6×6×6 k-mesh for the density and further k-points of its own for the field's response): 88 s on 16 vCPUs (AMD EPYC).", "Together these used 43 vCPU-minutes."]}}